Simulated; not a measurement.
{"formula": "CoCrTe4", "space_group": "P2/m", "property": "electric field gradients and quadrupole couplings", "method": {"name": "r²SCAN+rVV10", "program": "dft", "known_error": "In our tests on 74 crystals, none a known magnet or with a U, 83 quadrupole couplings lay typically 10% from the measured ones, but small ones can be far off, and in four salts with nearly degenerate d orbitals Fe's Mössbauer splittings were mostly 1.6 to 3 times too large."}, "notes": ["The gradients are for atoms at rest. Vzz is the tensor's principal value of largest size. A coupling is the size of eQVzz/h, for the isotope's tabulated quadrupole moment Q (Stone, IAEA, INDC(NDS)-0833, 2021). A site's number counts its element's sites in the structure's order.", "Spin–orbit coupling is left out, which can move the gradients at and beside Te. In our tests it moved some heavy elements' by next to nothing, and Bi's in Bi₂Se₃ by over half.", "The gradients are those of the magnetic state, whose order, uneven filling of the orbitals or slight distortion can give a site a gradient or an asymmetry that the structure's symmetry forbids. Where it makes a site's atoms differ, the largest is given. An NQR line leaves out the hyperfine field of that order, which would split it.", "The remaining notes are on the crystal's structure and ground state.", "r²SCAN+rVV10 can give a metal moments that are too large, or that the real one lacks, and can choose the wrong order."], "caution": "Some of these results are doubtful; see the notes after them.", "structure": {"cell": {"a": 5.787, "b": 3.796, "c": 6.627, "beta": 89.29}, "sites": [["Co", "1a", 0, 0, 0], ["Cr", "1f", 0, 0.5, 0.5], ["Te", "2m", 0.2561, 0, 0.6784], ["Te", "2n", 0.237, 0.5, 0.1494]], "relaxed_in": "r²SCAN+rVV10", "starting_structure": "a calculated one from the Alexandria database"}, "values": {"sites": {"Co": {"Vzz_1e21_V_per_m2": 1.33, "asymmetry": 0.29, "Vzz_axis": "at 71° to its shortest bond (to Te)", "isotope": "59Co", "quadrupole_coupling_size_MHz": 13.5, "highest_NQR_line_MHz": 2.88}, "Cr": {"Vzz_1e21_V_per_m2": -0.36, "asymmetry": 0.01, "isotope": "53Cr", "quadrupole_coupling_size_MHz": 1.32, "highest_NQR_line_MHz": 0.661}, "Te1": {"Vzz_1e21_V_per_m2": 13.7, "asymmetry": 0.61}, "Te2": {"Vzz_1e21_V_per_m2": -11.3, "asymmetry": 0.63}}}, "ground_state": {"method": "r²SCAN+rVV10", "program": "dft", "energy_above_hull_meV_per_atom": 54, "magnetic_order": "antiferromagnetic"}, "notes_on_the_results": {"notes": ["By Löwdin's projections, Co's d orbitals hold 7.97 electrons, and dxy + dx²−y² − (dxz + dyz)/2 − dz² is +0.03, with z along the axis of Vzz. These counts move charge from anions to cations, so they compare only between sites with like neighbours, and to about 0.03 electron. A positive imbalance makes Vzz more positive, but uneven p orbitals, which aren't counted, often outweigh it.", "At Cr, Te1 and Te2, a coarser mesh of k-points may change the gradient by up to a quarter, or by 0.04 × 10²¹ V/m² where it is small."]}, "run_times": {"this_property": ["r²SCAN+rVV10 single point with electric field gradients, 2 runs (12 atoms, spin-polarised): 41 s (324 k-points) and 62 s (616 k-points) on 16 vCPUs (AMD EPYC).", "r²SCAN+rVV10 single point (12 atoms, 324 k-points, spin-polarised): 63 s on 16 vCPUs (AMD EPYC).", "Together these used 44 vCPU-minutes."]}}